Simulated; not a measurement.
{"formula": "Ba4YMg5", "space_group": "P4/mmm", "property": "relaxed structure and formation energy", "method": {"name": "r²SCAN", "program": "dft", "known_error": "On alloys and other crystals with few anions or none in our tests, it missed measured formation enthalpies by 0.05 eV per atom and volumes by 1.5% on average. Its competing phases and elements may have used any of our builds. Put on one zero, their energies agreed within 0.13 meV per atom in nine of ten, but about one magnetic run in fifty ended in another state."}, "notes": ["A learned potential took the relaxation's first steps, and DFT finished it. No distortion of lower symmetry was looked for, except any that an order of spins or orbitals brings, so the crystal may be unstable against one.", "The hull is built from a list of measured and predicted phases of these elements, in the same method. Most of those were relaxed by a learned potential and then loosely by DFT, which in a few left the potential's cell as it was.", "In our tests the cohesive energies of 22 transition metals missed by 0.4 eV per atom on average, and a compound carries its elements' errors in proportion.", "The states at the Fermi level are averaged over about 0.1 eV.", "A label such as Ba1 counts that element's sites, in the structure's order.", "The formation energy is relative to bcc Ba, hcp Y (ferromagnetic in r²SCAN, unlike the real metal; the moments lower that metal by about 40 meV per Y atom) and hcp Mg.", "Our list of phases has no other structure of this formula, so none was compared."], "caution": "Some of these results are doubtful; see the notes after them.", "values": {"formation_energy_eV_per_atom": -0.039, "energy_above_hull_meV_per_atom": 41, "cohesive_energy_eV_per_atom": 2.12, "band_gap_eV": 0.0, "states_at_fermi_level_per_eV_per_atom": 0.8, "unenhanced_sommerfeld_coefficient_mJ_per_K2_per_mol_of_atoms": 1.88, "density_g_per_cm3": 3.28, "volume_Å3_per_atom": 38.41, "magnetic_order": "ferromagnetic", "kind_of_order_is_decided_in_this_method": false, "net_moment_μB_per_formula_unit": 0.17, "dimensions_of_bonding": 3, "is_polar": false, "nearest_neighbours_Å": {"Mg–Mg": 3.26, "Y–Mg": 3.37, "Ba–Mg": 3.75}, "neighbours": {"Ba1": "8 Mg (4 at 3.77 and 4 at 3.81 Å), 1 Y at 4.04 Å and 4 Ba at 4.18 Å", "Ba2": "8 Mg at 3.75 Å and 4 Ba at 4.18 Å", "Y": "8 Mg at 3.37 Å and 2 Ba at 4.04 Å", "Mg1": "8 Ba at 3.75 Å", "Mg2": "1 Mg at 3.26 Å, 4 Y at 3.37 Å and 4 Ba at 3.81 Å", "Mg3": "8 Ba (4 at 3.75 and 4 at 3.77 Å)"}, "lowest_mixture_of_other_formulas": [{"formula": "BaMg2", "space_group": "P6_3/mmc", "share_of_atoms": 0.6, "formation_energy_eV_per_atom": -0.097, "structure_is_from": "the Materials Project"}, {"formula": "YMg", "space_group": "Pm-3m", "share_of_atoms": 0.2, "formation_energy_eV_per_atom": -0.112, "structure_is_from": "the Materials Project"}, {"formula": "Ba", "share_of_atoms": 0.2}], "energy_above_that_mixture_meV_per_atom": 41}, "structure": {"cell": {"a": 4.176, "c": 22.024}, "sites": [["Ba", "2g", 0, 0, 0.1833], ["Ba", "2g", 0, 0, 0.395], ["Y", "1a", 0, 0, 0], ["Mg", "1d", 0.5, 0.5, 0.5], ["Mg", "2h", 0.5, 0.5, 0.074], ["Mg", "2h", 0.5, 0.5, 0.2899]], "relaxed_in": "r²SCAN", "before_relaxation": {"source": "a calculated one from the Alexandria database", "space_group": "P4/mmm", "cell": {"a": 4.166, "c": 21.909}, "sites": [["Ba", "2g", 0, 0, 0.1827], ["Ba", "2g", 0, 0, 0.3949], ["Y", "1a", 0, 0, 0], ["Mg", "1d", 0.5, 0.5, 0.5], ["Mg", "2h", 0.5, 0.5, 0.0745], ["Mg", "2h", 0.5, 0.5, 0.2895]]}}, "notes_on_the_results": {"notes": ["The relaxed crystal is itself among the listed phases, one from Alexandria.", "The magnetic order is undecided, since no order with opposed spins was tried. DFT often gives a metal weak moments that the real one lacks, so this one's may not be real."]}, "run_times": {"relaxation_and_ground_state": ["The learned potential PET-MAD, first guess at the structure, which DFT may not use (10 atoms): 13 s on 4 vCPUs (AMD EPYC).", "r²SCAN single point, 4 runs (10 atoms): from 11 s (98 k-points, light settings) to 33 s (98 k-points, spin-polarised, light settings) on 4 vCPUs (AMD EPYC), summing to 87 s.", "r²SCAN relaxation, 3 runs (10 atoms): from 12 s (288 k-points, 3 steps) to 36 s (288 k-points, spin-polarised, 4 steps) on 16 vCPUs (AMD EPYC), summing to 75 s.", "r²SCAN single point with band energies (10 atoms, 288 k-points, bands at 70 k-points, spin-polarised): 28 s on 16 vCPUs (AMD EPYC).", "Together these used 34 vCPU-minutes."]}}